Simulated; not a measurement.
{"material": "amorphous Ba₀.₉Mg₀.₁O₁ on GaN", "family": "amorphous insulators on GaN and silicon carbide", "design": {"channel": "GaN", "host": "Ba", "guest": "Mg", "share": 0.1, "nitrogen": 0}, "what": "one periodic stack of amorphous Ba₀.₉Mg₀.₁O₁ and GaN(0001), with two interfaces", "formula": "Ba44Ga120Mg5H18N120O58", "method": "Quenched from the melt with the learned potential PET-MAD, and partly relaxed in r²SCAN with the channel's inner planes held. The barriers use this stack's line-up, HSE06 edges for the channel, and dielectric-dependent PBE0 edges for the vibrating glass. The channel is two mirrored halves, whose backs are capped with hydrogen and face each other across a gap.", "check_against_measurements": {"summary": "Barriers for holes were compared with 18 photoemission values from three groups, mostly of simple oxides on GaN. A change of insulator within one group's values was 0.63 eV off, against 1.03 eV for predicting no change, but among the metal oxides alone it was hardly better than predicting no change. Barriers for electrons failed the same check (1.6 eV off, no better than no change), and oxynitrides, the interface's own dipole and the other properties are unchecked.", "properties": {"barrier for holes": {"bar": "missed, with an error in a change of 0.63 eV, where 0.5 was allowed and predicting no change gives 1.03", "least_change_taken_as_resolved": "0.65 eV"}}, "failed": {"barrier for electrons": "an error in a change of 1.63 eV, against a bar of 0.50 and 1.60 for predicting no change"}}, "caveats": ["The hybrid's gaps of these glasses can miss those of real films by about 2 eV either way. Silica's is 9.9 eV against a measured 8.9 (Afanas'ev and Stesmans, 2000), and MgO's barriers on GaN are 2.3 eV for holes and 0.1 for electrons, against a measured 1.2 and 2.8 (Supardan and colleagues, 2019)."], "caution": "Some of these results are doubtful; see the notes after them.", "quench_ps": 13.8, "barriers_ev": {"electrons": 1.011, "holes": -0.357}, "r2scan_gap_at_one_k_point_ev": 1.319, "largest_force_left_ev_angstrom": 0.41, "structure_from_learned_potential": {"lattice_angstrom": [[9.567, 5.524, 0.0], [-9.567, 5.524, 0.0], [0.0, 0.0, 56.779]], "sites_fractional": [["Ga", 0.9982, 0.4989, 0.4853], ["Ga", 0.1637, 0.8336, 0.4839], ["Ga", 0.0061, 0.0018, 0.4975], ["Ga", 0.1744, 0.3443, 0.497], ["Ga", 0.3284, 0.6709, 0.4955], ["Ga", 0.3324, 0.1683, 0.4876], ["Ga", 0.5088, 0.5026, 0.4964], ["Ga", 0.6615, 0.8334, 0.4959], ["Ga", 0.491, 0.0005, 0.4961], ["Ga", 0.6707, 0.3269, 0.4974], ["Ga", 0.8397, 0.6678, 0.4953], ["Ga", 0.8381, 0.1635, 0.4966], ["N", 0.1644, 0.6666, 0.4801], ["N", 0.3308, 0.0012, 0.4806], ["N", 0.1666, 0.1726, 0.4836], ["N", 0.342, 0.5075, 0.4842], ["N", 0.4945, 0.8364, 0.4835], ["N", 0.5053, 0.332, 0.4838], ["N", 0.6723, 0.6691, 0.4839], ["N", 0.8373, 0.9976, 0.4844], ["N", 0.6676, 0.1624, 0.4845], ["N", 0.8288, 0.4963, 0.4825], ["N", 0.9978, 0.8352, 0.482], ["N", 0.0037, 0.3336, 0.483], ["Ga", 0.1689, 0.6658, 0.4457], ["Ga", 0.3369, 0.0019, 0.4461], ["Ga", 0.1637, 0.167, 0.4484], ["Ga", 0.335, 0.501, 0.4496], ["Ga", 0.4999, 0.834, 0.4492], ["Ga", 0.5035, 0.3363, 0.4484], ["Ga", 0.6666, 0.6676, 0.4494], ["Ga", 0.833, 0.999, 0.4497], ["Ga", 0.6675, 0.1662, 0.4497], ["Ga", 0.8294, 0.4995, 0.4477], ["Ga", 0.9952, 0.8338, 0.4475], ["Ga", 0.0, 0.3292, 0.448], ["N", 0.0, 0.5, 0.4371], ["N", 0.1667, 0.8333, 0.4371], ["N", 0.0, 0.0, 0.4371], ["N", 0.1667, 0.3333, 0.4371], ["N", 0.3333, 0.6667, 0.4371], ["N", 0.3333, 0.1667, 0.4371], ["N", 0.5, 0.5, 0.4371], ["N", 0.6667, 0.8333, 0.4371], ["N", 0.5, 0.0, 0.4371], ["N", 0.6667, 0.3333, 0.4371], ["N", 0.8333, 0.6667, 0.4371], ["N", 0.8333, 0.1667, 0.4371], ["Ga", 0.0, 0.5, 0.4027], ["Ga", 0.1667, 0.8333, 0.4027], ["Ga", 0.0, 0.0, 0.4027], ["Ga", 0.1667, 0.3333, 0.4027], ["Ga", 0.3333, 0.6667, 0.4027], ["Ga", 0.3333, 0.1667, 0.4027], ["Ga", 0.5, 0.5, 0.4027], ["Ga", 0.6667, 0.8333, 0.4027], ["Ga", 0.5, 0.0, 0.4027], ["Ga", 0.6667, 0.3333, 0.4027], ["Ga", 0.8333, 0.6667, 0.4027], ["Ga", 0.8333, 0.1667, 0.4027], ["N", 0.1667, 0.6667, 0.3914], ["N", 0.3333, 1.0, 0.3914], ["N", 0.1667, 0.1667, 0.3914], ["N", 0.3333, 0.5, 0.3914], ["N", 0.5, 0.8333, 0.3914], ["N", 0.5, 0.3333, 0.3914], ["N", 0.6667, 0.6667, 0.3914], ["N", 0.8333, 1.0, 0.3914], ["N", 0.6667, 0.1667, 0.3914], ["N", 0.8333, 0.5, 0.3914], ["N", 0.0, 0.8333, 0.3914], ["N", 1.0, 0.3333, 0.3914], ["Ga", 0.1667, 0.6667, 0.3569], ["Ga", 0.3333, 1.0, 0.3569], ["Ga", 0.1667, 0.1667, 0.3569], ["Ga", 0.3333, 0.5, 0.3569], ["Ga", 0.5, 0.8333, 0.3569], ["Ga", 0.5, 0.3333, 0.3569], ["Ga", 0.6667, 0.6667, 0.3569], ["Ga", 0.8333, 1.0, 0.3569], ["Ga", 0.6667, 0.1667, 0.3569], ["Ga", 0.8333, 0.5, 0.3569], ["Ga", 0.0, 0.8333, 0.3569], ["Ga", 1.0, 0.3333, 0.3569], ["N", 0.0, 0.5, 0.3457], ["N", 0.1667, 0.8333, 0.3457], ["N", 0.0, 0.0, 0.3457], ["N", 0.1667, 0.3333, 0.3457], ["N", 0.3333, 0.6667, 0.3457], ["N", 0.3333, 0.1667, 0.3457], ["N", 0.5, 0.5, 0.3457], ["N", 0.6667, 0.8333, 0.3457], ["N", 0.5, 0.0, 0.3457], ["N", 0.6667, 0.3333, 0.3457], ["N", 0.8333, 0.6667, 0.3457], ["N", 0.8333, 0.1667, 0.3457], ["Ga", 0.0, 0.5, 0.3112], ["Ga", 0.1667, 0.8333, 0.3112], ["Ga", 0.0, 0.0, 0.3112], ["Ga", 0.1667, 0.3333, 0.3112], ["Ga", 0.3333, 0.6667, 0.3112], ["Ga", 0.3333, 0.1667, 0.3112], ["Ga", 0.5, 0.5, 0.3112], ["Ga", 0.6667, 0.8333, 0.3112], ["Ga", 0.5, 0.0, 0.3112], ["Ga", 0.6667, 0.3333, 0.3112], ["Ga", 0.8333, 0.6667, 0.3112], ["Ga", 0.8333, 0.1667, 0.3112], ["N", 0.1667, 0.6667, 0.2999], ["N", 0.3333, 1.0, 0.2999], ["N", 0.1667, 0.1667, 0.2999], ["N", 0.3333, 0.5, 0.2999], ["N", 0.5, 0.8333, 0.2999], ["N", 0.5, 0.3333, 0.2999], ["N", 0.6667, 0.6667, 0.2999], ["N", 0.8333, 1.0, 0.2999], ["N", 0.6667, 0.1667, 0.2999], ["N", 0.8333, 0.5, 0.2999], ["N", 0.0, 0.8333, 0.2999], ["N", 1.0, 0.3333, 0.2999], ["H", 0.3333, 1.0, 0.2819], ["H", 0.1667, 0.1667, 0.2819], ["H", 0.3333, 0.5, 0.2819], ["H", 0.5, 0.8333, 0.2819], ["H", 0.6667, 0.6667, 0.2819], ["H", 0.6667, 0.1667, 0.2819], ["H", 0.8333, 0.5, 0.2819], ["H", 0.0, 0.8333, 0.2819], ["H", 1.0, 0.3333, 0.2819], ["Ga", 0.999, 0.5058, 0.9983], ["Ga", 0.1716, 0.8367, 0.9995], ["Ga", 0.9854, 0.9866, 0.0031], ["Ga", 0.1663, 0.3361, 0.9962], ["Ga", 0.3342, 0.6685, 0.9986], ["Ga", 0.3375, 0.171, 0.9987], ["Ga", 0.4987, 0.4994, 0.9994], ["Ga", 0.6865, 0.837, 0.0015], ["Ga", 0.5047, 0.0017, 0.0098], ["Ga", 0.6681, 0.3407, 0.9983], ["Ga", 0.8337, 0.6838, 0.002], ["Ga", 0.8222, 0.1593, 0.9991], ["N", 0.1695, 0.6691, 0.011], ["N", 0.3363, 0.0034, 0.0118], ["N", 0.161, 0.1624, 0.0086], ["N", 0.3305, 0.4995, 0.0103], ["N", 0.5092, 0.8337, 0.0102], ["N", 0.4999, 0.3349, 0.0113], ["N", 0.6602, 0.6628, 0.0128], ["N", 0.8343, 0.0071, 0.0138], ["N", 0.6681, 0.1748, 0.0123], ["N", 0.8334, 0.5101, 0.0101], ["N", 0.0084, 0.835, 0.013], ["N", 0.9948, 0.332, 0.0087], ["Ga", 0.1666, 0.6664, 0.0452], ["Ga", 0.33, 0.0006, 0.0466], ["Ga", 0.1666, 0.1677, 0.0447], ["Ga", 0.3327, 0.4991, 0.0449], ["Ga", 0.5004, 0.829, 0.0464], ["Ga", 0.5006, 0.3338, 0.0453], ["Ga", 0.6651, 0.6648, 0.0467], ["Ga", 0.8333, 0.0015, 0.0472], ["Ga", 0.671, 0.1718, 0.0468], ["Ga", 0.8338, 0.5012, 0.0451], ["Ga", 0.0013, 0.8329, 0.0469], ["Ga", 0.0003, 0.3336, 0.0442], ["N", 0.0, 0.5, 0.057], ["N", 0.1667, 0.8333, 0.057], ["N", 0.0, 0.0, 0.057], ["N", 0.1667, 0.3333, 0.057], ["N", 0.3333, 0.6667, 0.057], ["N", 0.3333, 0.1667, 0.057], ["N", 0.5, 0.5, 0.057], ["N", 0.6667, 0.8333, 0.057], ["N", 0.5, 0.0, 0.057], ["N", 0.6667, 0.3333, 0.057], ["N", 0.8333, 0.6667, 0.057], ["N", 0.8333, 0.1667, 0.057], ["Ga", 0.0, 0.5, 0.0915], ["Ga", 0.1667, 0.8333, 0.0915], ["Ga", 0.0, 0.0, 0.0915], ["Ga", 0.1667, 0.3333, 0.0915], ["Ga", 0.3333, 0.6667, 0.0915], ["Ga", 0.3333, 0.1667, 0.0915], ["Ga", 0.5, 0.5, 0.0915], ["Ga", 0.6667, 0.8333, 0.0915], ["Ga", 0.5, 0.0, 0.0915], ["Ga", 0.6667, 0.3333, 0.0915], ["Ga", 0.8333, 0.6667, 0.0915], ["Ga", 0.8333, 0.1667, 0.0915], ["N", 0.1667, 0.6667, 0.1028], ["N", 0.3333, 1.0, 0.1028], ["N", 0.1667, 0.1667, 0.1028], ["N", 0.3333, 0.5, 0.1028], ["N", 0.5, 0.8333, 0.1028], ["N", 0.5, 0.3333, 0.1028], ["N", 0.6667, 0.6667, 0.1028], ["N", 0.8333, 1.0, 0.1028], ["N", 0.6667, 0.1667, 0.1028], ["N", 0.8333, 0.5, 0.1028], ["N", 0.0, 0.8333, 0.1028], ["N", 1.0, 0.3333, 0.1028], ["Ga", 0.1667, 0.6667, 0.1372], ["Ga", 0.3333, 1.0, 0.1372], ["Ga", 0.1667, 0.1667, 0.1372], ["Ga", 0.3333, 0.5, 0.1372], ["Ga", 0.5, 0.8333, 0.1372], ["Ga", 0.5, 0.3333, 0.1372], ["Ga", 0.6667, 0.6667, 0.1372], ["Ga", 0.8333, 1.0, 0.1372], ["Ga", 0.6667, 0.1667, 0.1372], ["Ga", 0.8333, 0.5, 0.1372], ["Ga", 0.0, 0.8333, 0.1372], ["Ga", 1.0, 0.3333, 0.1372], ["N", 0.0, 0.5, 0.1485], ["N", 0.1667, 0.8333, 0.1485], ["N", 0.0, 0.0, 0.1485], ["N", 0.1667, 0.3333, 0.1485], ["N", 0.3333, 0.6667, 0.1485], ["N", 0.3333, 0.1667, 0.1485], ["N", 0.5, 0.5, 0.1485], ["N", 0.6667, 0.8333, 0.1485], ["N", 0.5, 0.0, 0.1485], ["N", 0.6667, 0.3333, 0.1485], ["N", 0.8333, 0.6667, 0.1485], ["N", 0.8333, 0.1667, 0.1485], ["Ga", 0.0, 0.5, 0.183], ["Ga", 0.1667, 0.8333, 0.183], ["Ga", 0.0, 0.0, 0.183], ["Ga", 0.1667, 0.3333, 0.183], ["Ga", 0.3333, 0.6667, 0.183], ["Ga", 0.3333, 0.1667, 0.183], ["Ga", 0.5, 0.5, 0.183], ["Ga", 0.6667, 0.8333, 0.183], ["Ga", 0.5, 0.0, 0.183], ["Ga", 0.6667, 0.3333, 0.183], ["Ga", 0.8333, 0.6667, 0.183], ["Ga", 0.8333, 0.1667, 0.183], ["N", 0.1667, 0.6667, 0.1942], ["N", 0.3333, 1.0, 0.1942], ["N", 0.1667, 0.1667, 0.1942], ["N", 0.3333, 0.5, 0.1942], ["N", 0.5, 0.8333, 0.1942], ["N", 0.5, 0.3333, 0.1942], ["N", 0.6667, 0.6667, 0.1942], ["N", 0.8333, 1.0, 0.1942], ["N", 0.6667, 0.1667, 0.1942], ["N", 0.8333, 0.5, 0.1942], ["N", 0.0, 0.8333, 0.1942], ["N", 1.0, 0.3333, 0.1942], ["H", 0.3333, 1.0, 0.2122], ["H", 0.1667, 0.1667, 0.2122], ["H", 0.3333, 0.5, 0.2122], ["H", 0.5, 0.8333, 0.2122], ["H", 0.6667, 0.6667, 0.2122], ["H", 0.6667, 0.1667, 0.2122], ["H", 0.8333, 0.5, 0.2122], ["H", 0.0, 0.8333, 0.2122], ["H", 1.0, 0.3333, 0.2122], ["O", 0.5136, 0.5102, 0.9673], ["Ba", 0.218, 0.9486, 0.6619], ["Ba", 0.4372, 0.2369, 0.5532], ["O", 0.5009, 0.9558, 0.9169], ["Ba", 0.8801, 0.5671, 0.6674], ["O", 0.4012, 0.0843, 0.8134], ["Ba", 0.458, 0.9598, 0.7789], ["O", 0.1851, 0.3692, 0.5283], ["O", 0.808, 0.1131, 0.6955], ["O", 0.2427, 0.6901, 0.8169], ["O", 0.9153, 0.0718, 0.922], ["Ba", 0.0252, 0.2966, 0.6685], ["O", 0.1474, 0.1601, 0.8201], ["O", 0.3904, 0.4852, 0.7989], ["Ba", 0.138, 0.3855, 0.8154], ["Ba", 0.4196, 0.103, 0.894], ["O", 0.8657, 0.1756, 0.5281], ["Ba", 0.1352, 0.6362, 0.7768], ["Ba", 0.9468, 0.2869, 0.9437], ["Ba", 0.1037, 0.4998, 0.6121], ["O", 0.584, 0.9153, 0.6389], ["O", 0.5576, 0.3454, 0.9192], ["Ba", 0.9726, 0.7515, 0.6052], ["Mg", 0.1705, 0.6887, 0.9541], ["O", 0.0133, 0.8345, 0.6904], ["Mg", 0.0942, 0.809, 0.9016], ["Ba", 0.974, 0.4301, 0.5446], ["O", 0.5205, 0.1177, 0.5839], ["O", 0.3462, 0.691, 0.7501], ["Ba", 0.1751, 0.415, 0.7346], ["O", 0.675, 0.3677, 0.6888], ["Ba", 0.7206, 0.339, 0.6006], ["Ba", 0.415, 0.8782, 0.6037], ["Ba", 0.5613, 0.9011, 0.7144], ["O", 0.881, 0.6605, 0.5265], ["O", 0.4594, 0.6245, 0.9221], ["Ba", 0.4063, 0.3123, 0.8275], ["O", 0.6507, 0.0837, 0.7493], ["Ba", 0.2438, 0.2273, 0.6213], ["Ba", 0.074, 0.1834, 0.5588], ["O", 0.0393, 0.1271, 0.7507], ["Ba", 0.7765, 0.8477, 0.6637], ["Ba", 0.6819, 0.8772, 0.9374], ["O", 0.7602, 0.0886, 0.9693], ["Ba", 0.1728, 0.8198, 0.5424], ["Mg", 0.3674, 0.5355, 0.952], ["O", 0.1659, 0.7429, 0.6347], ["Ba", 0.2037, 0.1004, 0.7775], ["Ba", 0.6172, 0.1614, 0.6611], ["Ba", 0.4594, 0.4066, 0.6795], ["O", 0.7685, 0.6595, 0.6356], ["O", 0.6084, 0.8439, 0.7925], ["Ba", 0.8434, 0.1043, 0.7755], ["O", 0.8865, 0.7528, 0.9035], ["O", 0.9096, 0.2865, 0.5823], ["O", 0.9926, 0.0954, 0.6439], ["Ba", 0.582, 0.5477, 0.8942], ["O", 0.0488, 0.9919, 0.5281], ["O", 0.3588, 0.1779, 0.9667], ["Ba", 0.8216, 0.0459, 0.611], ["O", 0.5669, 0.7888, 0.5835], ["O", 0.4519, 0.5138, 0.8578], ["O", 0.835, 0.8356, 0.9795], ["O", 0.2127, 0.296, 0.6991], ["Ba", 0.975, 0.996, 0.887], ["O", 0.6693, 0.3339, 0.9664], ["Ba", 0.0121, 0.0543, 0.7097], ["O", 0.264, 0.673, 0.5249], ["O", 0.7219, 0.5427, 0.5753], ["O", 0.5387, 0.491, 0.5279], ["Ba", 0.5269, 0.6493, 0.7663], ["Ba", 0.1125, 0.0442, 0.9487], ["Ba", 0.3282, 0.7149, 0.8974], ["O", 0.1775, 0.0147, 0.9098], ["O", 0.3388, 0.6849, 0.9663], ["Ba", 0.555, 0.5854, 0.6068], ["O", 0.868, 0.3654, 0.6394], ["Ba", 0.3798, 0.7072, 0.6615], ["O", 0.0085, 0.367, 0.78], ["Ba", 0.1579, 0.7703, 0.7199], ["Mg", 0.5128, 0.3482, 0.9523], ["O", 0.038, 0.5011, 0.7132], ["Ba", 0.2015, 0.8854, 0.8316], ["Ba", 0.6392, 0.0398, 0.5504], ["O", 0.6955, 0.338, 0.5296], ["O", 0.2301, 0.8612, 0.8751], ["O", 0.3638, 0.8941, 0.6906], ["Ba", 0.4029, 0.5913, 0.5499], ["O", 0.9654, 0.9613, 0.5878], ["O", 0.0015, 0.5261, 0.9665], ["Ba", 0.7853, 0.2996, 0.7213], ["O", 0.5597, 0.6968, 0.6882], ["O", 0.1815, 0.3515, 0.9637], ["Ba", 0.8096, 0.8169, 0.5533], ["O", 0.1825, 0.857, 0.9676], ["Ba", 0.4862, 0.0406, 0.9555], ["Ba", 0.4692, 0.7017, 0.8277], ["O", 0.3295, 0.3432, 0.5801], ["O", 0.4152, 0.2047, 0.6485], ["O", 0.1107, 0.671, 0.9214], ["O", 0.1879, 0.8807, 0.7647], ["O", 0.6301, 0.8253, 0.5273], ["O", 0.4374, 0.0217, 0.5258], ["Ba", 0.8411, 0.5655, 0.9372], ["O", 0.2942, 0.4708, 0.6366], ["Mg", 0.713, 0.5115, 0.5413], ["O", 0.126, 0.6721, 0.5775]]}, "structure_after_r2scan": {"lattice_angstrom": [[9.567, 5.524, 0.0], [-9.567, 5.524, 0.0], [0.0, 0.0, 56.779]], "sites_fractional": [["Ga", 0.998, 0.4989, 0.4868], ["Ga", 0.1635, 0.8332, 0.4856], ["Ga", 0.0041, 0.0004, 0.4975], ["Ga", 0.172, 0.3429, 0.4971], ["Ga", 0.3289, 0.6713, 0.4959], ["Ga", 0.3318, 0.1666, 0.4888], ["Ga", 0.5068, 0.5019, 0.4963], ["Ga", 0.6611, 0.8324, 0.4961], ["Ga", 0.4908, 0.0004, 0.4963], ["Ga", 0.669, 0.3261, 0.4971], ["Ga", 0.8377, 0.6669, 0.4955], ["Ga", 0.8354, 0.1617, 0.4968], ["N", 0.164, 0.6664, 0.4804], ["N", 0.3299, 0.0002, 0.4807], ["N", 0.1663, 0.1717, 0.4837], ["N", 0.3401, 0.507, 0.4842], ["N", 0.4945, 0.8364, 0.4835], ["N", 0.5036, 0.3313, 0.4836], ["N", 0.671, 0.6681, 0.4837], ["N", 0.8361, 0.9968, 0.4842], ["N", 0.6663, 0.1617, 0.4842], ["N", 0.8289, 0.4963, 0.4825], ["N", 0.9973, 0.8339, 0.4821], ["N", 0.0015, 0.3327, 0.483], ["Ga", 0.1684, 0.666, 0.4464], ["Ga", 0.3361, 0.0015, 0.4466], ["Ga", 0.1642, 0.1672, 0.4488], ["Ga", 0.3349, 0.5011, 0.4498], ["Ga", 0.4998, 0.834, 0.4494], ["Ga", 0.5027, 0.3356, 0.4487], ["Ga", 0.6667, 0.6675, 0.4495], ["Ga", 0.833, 0.999, 0.4499], ["Ga", 0.6672, 0.166, 0.4498], ["Ga", 0.83, 0.4995, 0.4481], ["Ga", 0.9959, 0.8336, 0.4479], ["Ga", 0.9998, 0.3298, 0.4484], ["N", 0.0, 0.5, 0.4371], ["N", 0.1667, 0.8333, 0.4371], ["N", 0.0, 0.0, 0.4371], ["N", 0.1667, 0.3333, 0.4371], ["N", 0.3333, 0.6667, 0.4371], ["N", 0.3333, 0.1667, 0.4371], ["N", 0.5, 0.5, 0.4371], ["N", 0.6667, 0.8333, 0.4371], ["N", 0.5, 0.0, 0.4371], ["N", 0.6667, 0.3333, 0.4371], ["N", 0.8333, 0.6667, 0.4371], ["N", 0.8333, 0.1667, 0.4371], ["Ga", 0.0, 0.5, 0.4027], ["Ga", 0.1667, 0.8333, 0.4027], ["Ga", 0.0, 0.0, 0.4027], ["Ga", 0.1667, 0.3333, 0.4027], ["Ga", 0.3333, 0.6667, 0.4027], ["Ga", 0.3333, 0.1667, 0.4027], ["Ga", 0.5, 0.5, 0.4027], ["Ga", 0.6667, 0.8333, 0.4027], ["Ga", 0.5, 0.0, 0.4027], ["Ga", 0.6667, 0.3333, 0.4027], ["Ga", 0.8333, 0.6667, 0.4027], ["Ga", 0.8333, 0.1667, 0.4027], ["N", 0.1667, 0.6667, 0.3914], ["N", 0.3333, 1.0, 0.3914], ["N", 0.1667, 0.1667, 0.3914], ["N", 0.3333, 0.5, 0.3914], ["N", 0.5, 0.8333, 0.3914], ["N", 0.5, 0.3333, 0.3914], ["N", 0.6667, 0.6667, 0.3914], ["N", 0.8333, 1.0, 0.3914], ["N", 0.6667, 0.1667, 0.3914], ["N", 0.8333, 0.5, 0.3914], ["N", 0.0, 0.8333, 0.3914], ["N", 1.0, 0.3333, 0.3914], ["Ga", 0.1667, 0.6667, 0.3569], ["Ga", 0.3333, 1.0, 0.3569], ["Ga", 0.1667, 0.1667, 0.3569], ["Ga", 0.3333, 0.5, 0.3569], ["Ga", 0.5, 0.8333, 0.3569], ["Ga", 0.5, 0.3333, 0.3569], ["Ga", 0.6667, 0.6667, 0.3569], ["Ga", 0.8333, 1.0, 0.3569], ["Ga", 0.6667, 0.1667, 0.3569], ["Ga", 0.8333, 0.5, 0.3569], ["Ga", 0.0, 0.8333, 0.3569], ["Ga", 1.0, 0.3333, 0.3569], ["N", 0.0, 0.5, 0.3457], ["N", 0.1667, 0.8333, 0.3457], ["N", 0.0, 0.0, 0.3457], ["N", 0.1667, 0.3333, 0.3457], ["N", 0.3333, 0.6667, 0.3457], ["N", 0.3333, 0.1667, 0.3457], ["N", 0.5, 0.5, 0.3457], ["N", 0.6667, 0.8333, 0.3457], ["N", 0.5, 0.0, 0.3457], ["N", 0.6667, 0.3333, 0.3457], ["N", 0.8333, 0.6667, 0.3457], ["N", 0.8333, 0.1667, 0.3457], ["Ga", 0.0, 0.5, 0.3112], ["Ga", 0.1667, 0.8333, 0.3112], ["Ga", 0.0, 0.0, 0.3112], ["Ga", 0.1667, 0.3333, 0.3112], ["Ga", 0.3333, 0.6667, 0.3112], ["Ga", 0.3333, 0.1667, 0.3112], ["Ga", 0.5, 0.5, 0.3112], ["Ga", 0.6667, 0.8333, 0.3112], ["Ga", 0.5, 0.0, 0.3112], ["Ga", 0.6667, 0.3333, 0.3112], ["Ga", 0.8333, 0.6667, 0.3112], ["Ga", 0.8333, 0.1667, 0.3112], ["N", 0.1667, 0.6667, 0.2999], ["N", 0.3333, 1.0, 0.2999], ["N", 0.1667, 0.1667, 0.2999], ["N", 0.3333, 0.5, 0.2999], ["N", 0.5, 0.8333, 0.2999], ["N", 0.5, 0.3333, 0.2999], ["N", 0.6667, 0.6667, 0.2999], ["N", 0.8333, 1.0, 0.2999], ["N", 0.6667, 0.1667, 0.2999], ["N", 0.8333, 0.5, 0.2999], ["N", 0.0, 0.8333, 0.2999], ["N", 1.0, 0.3333, 0.2999], ["H", 0.3333, 1.0, 0.2819], ["H", 0.1667, 0.1667, 0.2819], ["H", 0.3333, 0.5, 0.2819], ["H", 0.5, 0.8333, 0.2819], ["H", 0.6667, 0.6667, 0.2819], ["H", 0.6667, 0.1667, 0.2819], ["H", 0.8333, 0.5, 0.2819], ["H", 0.0, 0.8333, 0.2819], ["H", 1.0, 0.3333, 0.2819], ["Ga", 0.0008, 0.5019, 0.9983], ["Ga", 0.1657, 0.8309, 0.9989], ["Ga", 0.9863, 0.9864, 0.0023], ["Ga", 0.1672, 0.334, 0.9962], ["Ga", 0.3349, 0.6666, 0.9986], ["Ga", 0.3373, 0.1673, 0.9985], ["Ga", 0.4989, 0.4981, 0.9998], ["Ga", 0.6859, 0.8343, 0.0011], ["Ga", 0.5038, 0.0008, 0.0066], ["Ga", 0.6689, 0.3419, 0.9984], ["Ga", 0.8337, 0.6837, 0.0021], ["Ga", 0.8243, 0.1609, 0.9981], ["N", 0.1702, 0.6674, 0.011], ["N", 0.3338, 0.9979, 0.0112], ["N", 0.1621, 0.161, 0.0087], ["N", 0.3309, 0.4983, 0.0106], ["N", 0.5097, 0.8335, 0.0099], ["N", 0.4994, 0.3328, 0.0115], ["N", 0.6603, 0.6617, 0.0132], ["N", 0.8339, 0.0059, 0.0131], ["N", 0.6672, 0.1732, 0.0115], ["N", 0.8361, 0.5107, 0.0101], ["N", 0.0071, 0.8352, 0.0133], ["N", 0.9964, 0.3297, 0.0092], ["Ga", 0.1667, 0.6664, 0.045], ["Ga", 0.3308, 0.9998, 0.0459], ["Ga", 0.1665, 0.1673, 0.0445], ["Ga", 0.3324, 0.4991, 0.0448], ["Ga", 0.5007, 0.8305, 0.0458], ["Ga", 0.5004, 0.3335, 0.0453], ["Ga", 0.6651, 0.6649, 0.0467], ["Ga", 0.8335, 0.0016, 0.0467], ["Ga", 0.6695, 0.1703, 0.0461], ["Ga", 0.8342, 0.5015, 0.0449], ["Ga", 0.0013, 0.8333, 0.0468], ["Ga", 0.0003, 0.3329, 0.0442], ["N", 0.0, 0.5, 0.057], ["N", 0.1667, 0.8333, 0.057], ["N", 0.0, 0.0, 0.057], ["N", 0.1667, 0.3333, 0.057], ["N", 0.3333, 0.6667, 0.057], ["N", 0.3333, 0.1667, 0.057], ["N", 0.5, 0.5, 0.057], ["N", 0.6667, 0.8333, 0.057], ["N", 0.5, 0.0, 0.057], ["N", 0.6667, 0.3333, 0.057], ["N", 0.8333, 0.6667, 0.057], ["N", 0.8333, 0.1667, 0.057], ["Ga", 0.0, 0.5, 0.0915], ["Ga", 0.1667, 0.8333, 0.0915], ["Ga", 0.0, 0.0, 0.0915], ["Ga", 0.1667, 0.3333, 0.0915], ["Ga", 0.3333, 0.6667, 0.0915], ["Ga", 0.3333, 0.1667, 0.0915], ["Ga", 0.5, 0.5, 0.0915], ["Ga", 0.6667, 0.8333, 0.0915], ["Ga", 0.5, 0.0, 0.0915], ["Ga", 0.6667, 0.3333, 0.0915], ["Ga", 0.8333, 0.6667, 0.0915], ["Ga", 0.8333, 0.1667, 0.0915], ["N", 0.1667, 0.6667, 0.1028], ["N", 0.3333, 1.0, 0.1028], ["N", 0.1667, 0.1667, 0.1028], ["N", 0.3333, 0.5, 0.1028], ["N", 0.5, 0.8333, 0.1028], ["N", 0.5, 0.3333, 0.1028], ["N", 0.6667, 0.6667, 0.1028], ["N", 0.8333, 1.0, 0.1028], ["N", 0.6667, 0.1667, 0.1028], ["N", 0.8333, 0.5, 0.1028], ["N", 0.0, 0.8333, 0.1028], ["N", 1.0, 0.3333, 0.1028], ["Ga", 0.1667, 0.6667, 0.1372], ["Ga", 0.3333, 1.0, 0.1372], ["Ga", 0.1667, 0.1667, 0.1372], ["Ga", 0.3333, 0.5, 0.1372], ["Ga", 0.5, 0.8333, 0.1372], ["Ga", 0.5, 0.3333, 0.1372], ["Ga", 0.6667, 0.6667, 0.1372], ["Ga", 0.8333, 1.0, 0.1372], ["Ga", 0.6667, 0.1667, 0.1372], ["Ga", 0.8333, 0.5, 0.1372], ["Ga", 0.0, 0.8333, 0.1372], ["Ga", 1.0, 0.3333, 0.1372], ["N", 0.0, 0.5, 0.1485], ["N", 0.1667, 0.8333, 0.1485], ["N", 0.0, 0.0, 0.1485], ["N", 0.1667, 0.3333, 0.1485], ["N", 0.3333, 0.6667, 0.1485], ["N", 0.3333, 0.1667, 0.1485], ["N", 0.5, 0.5, 0.1485], ["N", 0.6667, 0.8333, 0.1485], ["N", 0.5, 0.0, 0.1485], ["N", 0.6667, 0.3333, 0.1485], ["N", 0.8333, 0.6667, 0.1485], ["N", 0.8333, 0.1667, 0.1485], ["Ga", 0.0, 0.5, 0.183], ["Ga", 0.1667, 0.8333, 0.183], ["Ga", 0.0, 0.0, 0.183], ["Ga", 0.1667, 0.3333, 0.183], ["Ga", 0.3333, 0.6667, 0.183], ["Ga", 0.3333, 0.1667, 0.183], ["Ga", 0.5, 0.5, 0.183], ["Ga", 0.6667, 0.8333, 0.183], ["Ga", 0.5, 0.0, 0.183], ["Ga", 0.6667, 0.3333, 0.183], ["Ga", 0.8333, 0.6667, 0.183], ["Ga", 0.8333, 0.1667, 0.183], ["N", 0.1667, 0.6667, 0.1942], ["N", 0.3333, 1.0, 0.1942], ["N", 0.1667, 0.1667, 0.1942], ["N", 0.3333, 0.5, 0.1942], ["N", 0.5, 0.8333, 0.1942], ["N", 0.5, 0.3333, 0.1942], ["N", 0.6667, 0.6667, 0.1942], ["N", 0.8333, 1.0, 0.1942], ["N", 0.6667, 0.1667, 0.1942], ["N", 0.8333, 0.5, 0.1942], ["N", 0.0, 0.8333, 0.1942], ["N", 1.0, 0.3333, 0.1942], ["H", 0.3333, 1.0, 0.2122], ["H", 0.1667, 0.1667, 0.2122], ["H", 0.3333, 0.5, 0.2122], ["H", 0.5, 0.8333, 0.2122], ["H", 0.6667, 0.6667, 0.2122], ["H", 0.6667, 0.1667, 0.2122], ["H", 0.8333, 0.5, 0.2122], ["H", 0.0, 0.8333, 0.2122], ["H", 1.0, 0.3333, 0.2122], ["O", 0.5152, 0.5109, 0.9679], ["Ba", 0.2052, 0.9467, 0.6619], ["Ba", 0.4389, 0.2346, 0.5552], ["O", 0.5106, 0.9314, 0.9133], ["Ba", 0.8701, 0.551, 0.6686], ["O", 0.4299, 0.0734, 0.8394], ["Ba", 0.469, 0.948, 0.7802], ["O", 0.1775, 0.3669, 0.5282], ["O", 0.7967, 0.1053, 0.6943], ["O", 0.2704, 0.6783, 0.8129], ["O", 0.9165, 0.0538, 0.9221], ["Ba", 0.0184, 0.2772, 0.6686], ["O", 0.1993, 0.161, 0.8107], ["O", 0.4643, 0.5147, 0.7982], ["Ba", 0.199, 0.3864, 0.8067], ["Ba", 0.4042, 0.0603, 0.8855], ["O", 0.858, 0.1684, 0.5281], ["Ba", 0.1632, 0.6282, 0.7736], ["Ba", 0.9629, 0.2853, 0.941], ["Ba", 0.0944, 0.4909, 0.6128], ["O", 0.5791, 0.8974, 0.6395], ["O", 0.5328, 0.2919, 0.9211], ["Ba", 0.968, 0.7435, 0.6062], ["Mg", 0.1744, 0.6788, 0.9539], ["O", 0.9946, 0.8216, 0.6899], ["Mg", 0.0799, 0.772, 0.8999], ["Ba", 0.9624, 0.4223, 0.5464], ["O", 0.5159, 0.1092, 0.5848], ["O", 0.4019, 0.7133, 0.751], ["Ba", 0.2233, 0.4546, 0.7289], ["O", 0.6688, 0.3529, 0.6905], ["Ba", 0.7124, 0.3315, 0.6031], ["Ba", 0.413, 0.8711, 0.6056], ["Ba", 0.553, 0.891, 0.7164], ["O", 0.8751, 0.658, 0.5267], ["O", 0.4576, 0.6001, 0.9219], ["Ba", 0.4449, 0.3047, 0.8263], ["O", 0.6547, 0.0847, 0.7507], ["Ba", 0.236, 0.218, 0.6212], ["Ba", 0.0677, 0.176, 0.5589], ["O", 0.9114, 0.9557, 0.7525], ["Ba", 0.7553, 0.8241, 0.6639], ["Ba", 0.6705, 0.8565, 0.9361], ["O", 0.7684, 0.1028, 0.9679], ["Ba", 0.1647, 0.8147, 0.5437], ["Mg", 0.3664, 0.5279, 0.9522], ["O", 0.1702, 0.7488, 0.633], ["Ba", 0.1537, 0.0584, 0.7702], ["Ba", 0.6075, 0.14, 0.6639], ["Ba", 0.4506, 0.3847, 0.6808], ["O", 0.7575, 0.6389, 0.6354], ["O", 0.6391, 0.8677, 0.7959], ["Ba", 0.8412, 0.0954, 0.7766], ["O", 0.8741, 0.72, 0.9041], ["O", 0.9009, 0.2763, 0.583], ["O", 0.9889, 0.0773, 0.6436], ["Ba", 0.5764, 0.5066, 0.8946], ["O", 0.0468, 0.989, 0.5279], ["O", 0.3617, 0.1698, 0.9669], ["Ba", 0.817, 0.0373, 0.6118], ["O", 0.5691, 0.785, 0.583], ["O", 0.4718, 0.4953, 0.8572], ["O", 0.8325, 0.8285, 0.979], ["O", 0.1992, 0.2638, 0.7013], ["Ba", 0.9542, 0.9595, 0.8864], ["O", 0.675, 0.3516, 0.9667], ["Ba", 0.9761, 0.024, 0.7107], ["O", 0.2651, 0.6759, 0.5251], ["O", 0.7025, 0.5245, 0.5751], ["O", 0.5327, 0.4887, 0.5277], ["Ba", 0.6051, 0.6928, 0.7677], ["Ba", 0.1212, 0.0328, 0.9455], ["Ba", 0.326, 0.6898, 0.8966], ["O", 0.1606, 0.9811, 0.9059], ["O", 0.3427, 0.6799, 0.9664], ["Ba", 0.5434, 0.5745, 0.6079], ["O", 0.8664, 0.3544, 0.6401], ["Ba", 0.3619, 0.6947, 0.6626], ["O", 0.0761, 0.3503, 0.769], ["Ba", 0.1457, 0.7737, 0.7189], ["Mg", 0.5074, 0.3469, 0.9529], ["O", 0.0516, 0.5122, 0.7108], ["Ba", 0.2147, 0.8648, 0.8311], ["Ba", 0.6329, 0.0306, 0.5515], ["O", 0.6933, 0.3365, 0.529], ["O", 0.2088, 0.8081, 0.8736], ["O", 0.3556, 0.8887, 0.6905], ["Ba", 0.3932, 0.5809, 0.5507], ["O", 0.9657, 0.9554, 0.5875], ["O", 0.0085, 0.5104, 0.9666], ["Ba", 0.7983, 0.2967, 0.7222], ["O", 0.5344, 0.6735, 0.6886], ["O", 0.1866, 0.3461, 0.9639], ["Ba", 0.7963, 0.8057, 0.5553], ["O", 0.1441, 0.8264, 0.9672], ["Ba", 0.5321, 0.0917, 0.9465], ["Ba", 0.4961, 0.6988, 0.8286], ["O", 0.3188, 0.3382, 0.5795], ["O", 0.4091, 0.1954, 0.6481], ["O", 0.1092, 0.6486, 0.9216], ["O", 0.212, 0.8738, 0.766], ["O", 0.6286, 0.8215, 0.5271], ["O", 0.4365, 0.0227, 0.5256], ["Ba", 0.8574, 0.5897, 0.943], ["O", 0.2835, 0.4609, 0.6358], ["Mg", 0.7057, 0.5062, 0.5411], ["O", 0.1012, 0.6522, 0.5765]]}, "definitions": "The barrier for holes is the channel's valence edge less the insulator's, and that for electrons is the insulator's conduction edge less the channel's. By our own rule, the glass's valence edge passes over one filled level for every 20 anions, which in oxides usually puts it 0.2 to 0.7 eV under the highest, and with nitrogen can put it further. Its conduction edge passes over up to as many empty levels that are spread over fewer than ten atoms.", "notes_on_the_results": {"known_limit": "Against 12 measured cases on GaN and SiC, ten of this method's conduction edges were within about 0.8 eV, as often high as low. MgO's was about 3 eV too low, and that of an oxide of Al and Ti 1.5 eV too high. So a change in the barrier for electrons between insulators was no better than predicting none. "}, "run_times": ["r²SCAN and HSE06 on the channel's crystal (4 atoms): 11 s on 16 vCPUs (Intel Xeon).", "melt, quench and vibrations of the glass with PET-MAD, 6 runs (92 atoms): 1,745 to 1,849 s each on 4 vCPUs (AMD EPYC).", "r²SCAN relaxation of the glass in the DFT code, 6 runs (92 atoms): 129 to 1,121 s each on 16 vCPUs (AMD EPYC, Intel Xeon).", "levels of the glass in the DFT code, once with HSE06 and twice with dielectric-dependent PBE0, 6 runs (92 atoms): 291 to 591 s each on 16 vCPUs (AMD EPYC, Intel Xeon).", "melt and quench of the insulator on the channel with PET-MAD, 10 runs (275 atoms): 968 to 1,641 s each on 16 vCPUs (AMD EPYC).", "r²SCAN relaxation of the stack in the DFT code, 10 runs (365 atoms): 749 to 1,557 s each on 16 vCPUs (AMD EPYC, Intel Xeon)."]}